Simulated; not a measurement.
{"formula": "Sc7Te", "space_group": "Cmcm", "property": "surface energy and work function", "of": {"face": "(0 1 0)", "termination": "2 Sc, with Sc2Te at 1.17 Å beneath it as cut"}, "method": {"name": "r²SCAN on a slab", "program": "dft", "known_error": "In our r²SCAN tests on four faces of Fe and Ni, work functions were 0.25 to 1.0 eV too low, and Fe's mean surface energy matched measurement; other magnets' are untested."}, "notes": ["The slab was started in the crystal's magnetic order, and no other was tried at the face.", "The surface stress is rough: in our test on one face of a metal, it went from 0.8 to 1.9 N/m with the mesh and the thickness.", "The cut parts a slightly buckled plane of atoms, and a face that ends in the whole plane can have very different values.", "The cut breaks 23.7 Sc–Sc (3.09 to 3.34 Å) and 14.8 Sc–Te (2.94 to 3.34 Å) bonds per nm², for the two new faces together.", "The slab is bare and stoichiometric. A learned potential (PET-OMat) chose its cut and starting positions, from which r²SCAN relaxed it. A reconstruction may have been missed, and no other thickness was tried.", "The values leave out spin–orbit coupling."], "caution": "The crystal's structure or ground state is in some doubt; see the notes after the results.", "values": {"surface_energy_J_per_m2": 1.23, "work_function_eV": 3.45, "tensile_surface_stress_averaged_over_directions_N_per_m": 0.7, "outer_atoms_move_out_from_slab_middle_A": {"Sc": -0.18}}, "structure": {"cell": {"a": 3.613, "b": 11.558, "c": 18.695}, "sites": [["Sc", "4c", 0, 0.0636, 0.25], ["Sc", "8f", 0, 0.1436, 0.0137], ["Sc", "8f", 0, 0.2539, 0.6447], ["Sc", "8f", 0, 0.4812, 0.1076], ["Te", "4c", 0, 0.3526, 0.25]], "relaxed_in": "r²SCAN", "starting_structure": "a guess, made by putting other elements into another crystal's structure, and relaxing or resizing it with learned potentials", "slab": {"atoms": 32, "thickness_A": 11.6, "surface_cell": {"a": 3.61, "b": 18.7, "gamma": 90.0}}}, "ground_state": {"method": "r²SCAN", "program": "dft", "energy_above_hull_meV_per_atom": 22, "magnetic_order": "antiferromagnetic", "kind_of_order_is_decided_in_this_method": false}, "notes_on_the_results": {"notes": ["Another cut of this face gives 1.17 J/m².", "The remaining notes are on the crystal's structure and ground state.", "The magnetic order is undecided, since the lowest states are too close to rank with confidence. DFT often gives a metal weak moments that the real one lacks, so this one's may not be real."]}, "run_times": {"this_property": ["The learned potential PET-OMat, first guess at the structure, which DFT may not use (32 atoms): 10 s on 4 vCPUs (AMD EPYC).", "The learned potential PET-OMat, screening and relaxations of candidate slabs, 4 runs: from 8 s (at most 120 atoms) to 3.1 min (at most 96 atoms, 7 faces) on 16 vCPUs, summing to 5.3 min.", "r²SCAN relaxation in a fixed cell, 5 runs (spin-polarised, cell with vacuum): from 2.8 min (32 atoms, 20 k-points, 5 steps) to 8.8 min (64 atoms, 10 k-points, 13 steps) on 16 vCPUs (AMD EPYC), summing to 25 min.", "r²SCAN single point, 8 runs (spin-polarised): from 2.5 min (32 atoms, 45 k-points, cell with vacuum) to 12 min (64 atoms, 30 k-points, cell with vacuum) on 16 vCPUs (AMD EPYC), summing to 40 min.", "Together these used 19 vCPU-hours.", "These runs were for 5 cuts of its faces together."]}}